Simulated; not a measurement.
{"material": "CoAl(110) on SrO(001) (rock salt structure)", "family": "metal films on oxides and halides", "design": {"metal": "CoAl(110)", "substrate": "SrO(001)"}, "interface": "CoAl(110) on SrO(001) (rock salt structure)", "metal_structure": "caesium chloride", "model": "A clean film on a clean face, at 0 K. It is strained to a common cell with at least six of its atoms to a layer, and never to a smaller one or a multiple of that, even where the two lattices match, so it usually meets the face at many different sites. The work of adhesion is the work to part them, or twice the metal's surface energy if that is less. The contact angle follows from it by the Young–Dupré equation.", "method": "r²SCAN+rVV10 with PAW at 450 eV, in the DFT code. The learned potential PET-MAD searched for the face's reconstruction and the film's placing, and DFT relaxed the lowest that it found, with the ceramic's lower half held and the film's outer layers rigid. There is no dipole correction. Each material's crystal and surface energy, and an insulator's band edges, were calculated once beforehand, and aren't among this design's timed runs.", "check_against_measurements": {"summary": "The work of adhesion was compared with published wetting, mostly read at second hand (Harding 1970, Ogino 1973, Li 1992, Gladkikh 2015, and others). Nearly all is of liquid drops, whose works were divided by 0.78, the median ratio of the liquids' measured tensions to the calculated surface energies. On 46 pairs, changes were 0.73 J/m² off, against 0.84 for predicting none, but changes of substrate alone were no better than predicting none, and Fe, Co and Ni on silica came out about 1 J/m² too low. So the least change is supported only for a change of metal. A single contact angle, fitted to all pairs, does better, at 0.60. Pairs that reacted in the laboratory were left out, though some are allowed here, such as Ti on MgO. The angle was not scored, and the height and the barrier are unchecked. Three pairs that were found later, on Y₂O₃ and BaTiO₃, were missed by 0.4 to 0.6 J/m², and leave those figures nearly as they are. Only 16 of the listed crystals were compared, so the rest are unchecked, as are films of Sb, Bi and compounds.", "properties": {"work of adhesion": {"bar": "missed, with an error in a change of 0.73 J/m² where at most 0.45 was allowed, and 73% of signs right where 80% were needed", "least_change_taken_as_resolved": "0.8 J/m²"}}, "failed": {"a work of adhesion's change between two substrates": "an error in a change of 0.68 J/m², against a bar of 0.45 and 0.60 for predicting no change"}}, "warnings": ["The film is perfectly ordered, and none of its elements is let gather at a face. Its contact angle is only formal."], "caution": "Some of these results are doubtful; see the notes after them.", "work_of_adhesion_J_per_m2": 0.9, "work_to_part_J_per_m2": 0.9, "work_to_part_before_sides_relax_J_per_m2": 1.35, "work_to_part_by_PET_MAD_J_per_m2": 0.54, "given_back_as_sides_relax_J_per_m2": {"film": 0.25, "ceramic": 0.2}, "contact_angle_degrees": 132, "metal_surface_energy_J_per_m2": 2.67, "ceramic_surface_energy_mean_of_both_faces_J_per_m2": 0.76, "first_layer_above_highest_ceramic_atom_angstrom": 2.68, "first_layer_to_nearest_ceramic_atom": {"Al–O": {"least_angstrom": 1.8, "mean_angstrom": 3.42, "film_atoms": 6, "film_atoms_near_the_least": 1, "near_means_within_angstrom": 0.35}, "Al–Sr": {"least_angstrom": 3.36, "mean_angstrom": 3.48, "film_atoms": 6, "film_atoms_near_the_least": 6, "near_means_within_angstrom": 0.35}, "Co–O": {"least_angstrom": 3.61, "mean_angstrom": 3.66, "film_atoms": 6, "film_atoms_near_the_least": 6, "near_means_within_angstrom": 0.35}, "Co–Sr": {"least_angstrom": 3.34, "mean_angstrom": 3.63, "film_atoms": 6, "film_atoms_near_the_least": 3, "near_means_within_angstrom": 0.35}}, "in_the_top_angstrom_of_a_cell_of_the_bare_face": "1 Sr and 1 O", "area_angstrom2": 66.1, "film_principal_strains": [0.0198, -0.0385], "angle_as_laid_between_film_shortest_in_plane_bond_and_face_shortest_repeat_degrees": 7.1, "k_mesh": [3, 3, 1], "electron_barrier_with_HSE06_edges_eV": 3.06, "ceramic_HSE06_gap_on_its_mesh_eV": 4.79, "barrier_range_over_the_middle_atoms_eV": 0.57, "barrier_definition": "The bulk's HSE06 conduction edge, lined up on the electrostatic potential at the slab's middle atoms, less the slab's r²SCAN+rVV10 Fermi level. The range is the span of those atoms' line-ups. That span is between single sites of a thin, relaxed slab, and isn't the mean's error. In 173 test designs the innermost atoms alone moved the mean by at most about 0.25 eV.", "bulk_HSE06_and_r2SCAN_edges_seconds_on_16_CPUs": 6, "crystals": ["CoAl is indexed in Pm-3m, with a = 2.818 Å, as DFT relaxed it. It started from the Materials Project's entry mp-284, which PET-MAD relaxed first."], "structure_relaxed_by_PET_MAD": {"cell_angstrom": [[3.635, 7.269, 0.0], [-7.269, 3.635, 0.0], [0.0, 0.0, 28.036]], "elements": ["O", "O", "O", "O", "O", "Sr", "Sr", "Sr", "Sr", "Sr", "O", "O", "O", "O", "O", "Sr", "Sr", "Sr", "Sr", "Sr", "O", "O", "O", "O", "O", "Sr", "Sr", "Sr", "Sr", "Sr", "O", "O", "O", "O", "O", "Sr", "Sr", "Sr", "Sr", "Sr", "Al", "Al", "Al", "Al", "Al", "Al", "Co", "Co", "Co", "Co", "Co", "Co", "Al", "Al", "Al", "Al", "Al", "Al", "Co", "Co", "Co", "Co", "Co", "Co", "Al", "Al", "Al", "Al", "Al", "Al", "Co", "Co", "Co", "Co", "Co", "Co", "Al", "Al", "Al", "Al", "Al", "Al", "Co", "Co", "Co", "Co", "Co", "Co"], "positions_angstrom": [[-1.817, 5.451, 5.555], [-1.817, 9.086, 5.555], [-5.452, 5.451, 5.555], [1.817, 5.451, 5.555], [-1.817, 1.817, 5.555], [-3.635, 3.634, 5.5], [-3.635, 7.269, 5.5], [-3.635, 10.904, 5.5], [-0.0, 3.634, 5.5], [-0.0, 7.269, 5.5], [-3.635, 3.635, 8.036], [-3.635, 7.27, 8.036], [0.0, 0.0, 8.036], [-0.0, 3.635, 8.036], [0.0, 7.27, 8.036], [-1.817, 5.452, 8.036], [-1.817, 9.087, 8.036], [-5.452, 5.452, 8.036], [1.817, 5.452, 8.036], [-1.817, 1.817, 8.036], [-1.813, 5.46, 10.628], [-1.852, 9.121, 10.663], [-5.477, 5.427, 10.656], [1.853, 5.499, 10.66], [-1.776, 1.803, 10.666], [-3.644, 3.647, 10.638], [-3.648, 7.28, 10.645], [0.004, 0.01, 10.609], [0.016, 3.638, 10.648], [0.012, 7.275, 10.633], [-3.643, 3.644, 13.062], [-3.632, 7.302, 13.08], [-7.259, 3.676, 13.758], [0.014, 3.64, 13.085], [0.02, 7.29, 13.054], [-1.809, 5.464, 13.212], [-1.771, 8.999, 13.27], [-5.359, 5.512, 13.362], [1.745, 5.439, 13.343], [-1.864, 1.928, 13.275], [3.649, 7.347, 15.559], [5.475, 11.012, 16.498], [1.25, 8.565, 16.527], [3.072, 12.212, 16.478], [-1.207, 9.828, 16.514], [0.604, 13.446, 16.464], [3.371, 9.734, 16.565], [1.58, 6.167, 16.604], [0.937, 11.017, 16.578], [-0.891, 7.378, 16.577], [-1.543, 12.223, 16.609], [-3.324, 8.645, 16.578], [4.554, 9.188, 18.538], [2.753, 5.563, 18.537], [2.145, 10.398, 18.514], [0.327, 6.771, 18.528], [-0.288, 11.615, 18.528], [-2.104, 7.987, 18.518], [2.463, 7.97, 18.564], [4.262, 11.614, 18.576], [0.02, 9.194, 18.567], [1.838, 12.828, 18.56], [-2.421, 10.415, 18.562], [-0.585, 14.04, 18.576], [3.656, 7.377, 20.543], [5.474, 11.012, 20.543], [1.233, 8.588, 20.543], [3.051, 12.223, 20.543], [-1.19, 9.8, 20.543], [0.627, 13.435, 20.543], [3.354, 9.8, 20.543], [1.536, 6.165, 20.543], [0.93, 11.012, 20.543], [-0.887, 7.377, 20.543], [-1.493, 12.223, 20.543], [-3.31, 8.588, 20.543], [4.565, 9.194, 22.536], [2.748, 5.559, 22.536], [2.142, 10.406, 22.536], [0.324, 6.771, 22.536], [-0.281, 11.617, 22.536], [-2.099, 7.983, 22.536], [2.445, 7.983, 22.536], [4.262, 11.617, 22.536], [0.022, 9.194, 22.536], [1.839, 12.829, 22.536], [-2.402, 10.406, 22.536], [-0.584, 14.04, 22.536]]}, "structure_relaxed_by_DFT": {"cell_angstrom": [[3.635, 7.269, 0.0], [-7.269, 3.635, 0.0], [0.0, 0.0, 28.036]], "elements": ["O", "O", "O", "O", "O", "Sr", "Sr", "Sr", "Sr", "Sr", "O", "O", "O", "O", "O", "Sr", "Sr", "Sr", "Sr", "Sr", "O", "O", "O", "O", "O", "Sr", "Sr", "Sr", "Sr", "Sr", "O", "O", "O", "O", "O", "Sr", "Sr", "Sr", "Sr", "Sr", "Al", "Al", "Al", "Al", "Al", "Al", "Co", "Co", "Co", "Co", "Co", "Co", "Al", "Al", "Al", "Al", "Al", "Al", "Co", "Co", "Co", "Co", "Co", "Co", "Al", "Al", "Al", "Al", "Al", "Al", "Co", "Co", "Co", "Co", "Co", "Co", "Al", "Al", "Al", "Al", "Al", "Al", "Co", "Co", "Co", "Co", "Co", "Co"], "positions_angstrom": [[-1.817, 5.451, 5.555], [-1.817, 9.086, 5.555], [-5.452, 5.451, 5.555], [1.817, 5.451, 5.555], [-1.817, 1.817, 5.555], [-3.635, 3.634, 5.5], [-3.635, 7.269, 5.5], [-3.635, 10.904, 5.5], [-0.0, 3.634, 5.5], [-0.0, 7.269, 5.5], [-3.635, 3.635, 8.036], [-3.635, 7.27, 8.036], [0.0, 0.0, 8.036], [0.0, 3.635, 8.036], [0.0, 7.27, 8.036], [-1.817, 5.452, 8.036], [-1.817, 9.087, 8.036], [-5.452, 5.452, 8.036], [1.817, 5.452, 8.036], [-1.817, 1.817, 8.036], [-1.817, 5.461, 10.637], [-1.853, 9.119, 10.674], [-5.479, 5.428, 10.674], [1.849, 5.498, 10.677], [-1.779, 1.805, 10.673], [-3.643, 3.646, 10.609], [-3.644, 7.28, 10.621], [0.003, 0.01, 10.588], [0.015, 3.644, 10.619], [0.007, 7.277, 10.609], [-3.636, 3.64, 13.042], [-3.636, 7.29, 13.065], [-7.265, 3.674, 13.746], [0.012, 3.652, 13.062], [0.003, 7.294, 13.04], [-1.815, 5.463, 13.172], [-1.773, 9.001, 13.234], [-5.365, 5.507, 13.288], [1.74, 5.44, 13.286], [-1.859, 1.933, 13.22], [3.645, 7.337, 15.543], [5.472, 10.997, 16.463], [1.26, 8.544, 16.478], [3.071, 12.187, 16.438], [-1.222, 9.817, 16.47], [0.596, 13.44, 16.428], [3.373, 9.715, 16.531], [1.583, 6.146, 16.578], [0.92, 11.005, 16.537], [-0.883, 7.356, 16.536], [-1.558, 12.21, 16.575], [-3.331, 8.634, 16.54], [4.558, 9.185, 18.505], [2.75, 5.545, 18.504], [2.144, 10.386, 18.473], [0.328, 6.76, 18.49], [-0.291, 11.606, 18.488], [-2.105, 7.978, 18.475], [2.466, 7.96, 18.517], [4.257, 11.603, 18.533], [0.019, 9.183, 18.514], [1.835, 12.817, 18.51], [-2.427, 10.404, 18.517], [-0.584, 14.03, 18.533], [3.654, 7.367, 20.511], [5.472, 11.002, 20.511], [1.231, 8.578, 20.511], [3.048, 12.213, 20.511], [-1.192, 9.79, 20.511], [0.625, 13.425, 20.511], [3.351, 9.79, 20.511], [1.534, 6.155, 20.511], [0.928, 11.002, 20.511], [-0.889, 7.367, 20.511], [-1.495, 12.213, 20.511], [-3.312, 8.579, 20.511], [4.563, 9.184, 22.504], [2.746, 5.55, 22.504], [2.14, 10.396, 22.504], [0.322, 6.761, 22.504], [-0.283, 11.608, 22.504], [-2.101, 7.973, 22.504], [2.443, 7.973, 22.504], [4.26, 11.608, 22.504], [0.02, 9.184, 22.504], [1.837, 12.819, 22.504], [-2.404, 10.396, 22.504], [-0.586, 14.031, 22.504]]}, "notes_on_the_results": {"warnings": ["The first layer has been pulled out of shape. For 1 of its 6 Al, the nearest atom of the film's other layers is 3.26 Å away, against 2.41 Å as it was laid. Parting the film just behind that layer wasn't calculated.", "The ceramic's top, from which the height is taken, is at its highest O, and 0.58 Å above the bare face's. Of the atoms in its outer 1 Å, 1 of 5 O has risen by 0.64 Å and 2 of 5 Sr have risen by 0.12 to 0.13 Å. The rest have kept their heights within 0.1 Å."]}, "run_times": ["search of a film's placings with PET-MAD (88 atoms): 63 s on 16 vCPUs (AMD EPYC).", "r²SCAN+rVV10 relaxation of a slab, 5 runs (40 to 88 atoms): 29 to 180 s each on 16 vCPUs (AMD EPYC).", "r²SCAN+rVV10 levels of a slab (88 atoms): 55 s on 16 vCPUs (AMD EPYC)."]}